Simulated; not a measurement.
{"material": "amorphous Hf₀.₈Ba₀.₂O₁.₈ on GaN", "family": "amorphous insulators on GaN and silicon carbide", "design": {"channel": "GaN", "host": "Hf", "guest": "Ba", "share": 0.2, "nitrogen": 0}, "what": "one cell of amorphous Hf₀.₈Ba₀.₂O₁.₈", "formula": "Ba7Hf28O63", "method": "Quenched from the melt with the learned potential PET-MAD, which also gave the vibrations, and relaxed with its cell in r²SCAN (our DFT code). The gap with vibrations is from one snapshot, so its difference from the gap at rest is noisy. A gap is at Γ. It passes over one filled level for every 20 anions, and up to as many empty ones that are spread over fewer than ten atoms. The optical permittivity is from r²SCAN in VASP.", "check_against_measurements": {"summary": "Barriers for holes were compared with 18 photoemission values from three groups, mostly of simple oxides on GaN. A change of insulator within one group's values was 0.63 eV off, against 1.03 eV for predicting no change, but among the metal oxides alone it was hardly better than predicting no change. Barriers for electrons failed the same check (1.6 eV off, no better than no change), and oxynitrides, the interface's own dipole and the other properties are unchecked.", "properties": {"barrier for holes": {"bar": "missed, with an error in a change of 0.63 eV, where 0.5 was allowed and predicting no change gives 1.03", "least_change_taken_as_resolved": "0.65 eV"}}, "failed": {"barrier for electrons": "an error in a change of 1.63 eV, against a bar of 0.50 and 1.60 for predicting no change"}}, "known_limit": "Against 12 measured cases on GaN and SiC, ten of this method's conduction edges were within about 0.8 eV, as often high as low. MgO's was about 3 eV too low, and that of an oxide of Al and Ti 1.5 eV too high. So a change in the barrier for electrons between insulators was no better than predicting none.", "caveats": ["By our own rule, a cell is partly crystallised if its cations' strongest Bragg peak is over half a perfect crystal's. Glassy ones have 0.15 to 0.4 of it, and some lie between.", "The hybrid's gaps of these glasses can miss those of real films by about 2 eV either way. Silica's is 9.9 eV against a measured 8.9 (Afanas'ev and Stesmans, 2000), and MgO's barriers on GaN are 2.3 eV for holes and 0.1 for electrons, against a measured 1.2 and 2.8 (Supardan and colleagues, 2019)."], "quench_ps": 13.8, "partly_crystallised": false, "density_g_cm3": 8.014, "optical_permittivity_zz": 3.775, "gap_ev": {"r2scan": 4.387, "hse06": 5.397, "dielectric_dependent_pbe0": 6.284, "dielectric_dependent_pbe0_with_vibrations": 6.06}, "cations": {"Ba": {"anions_around": 6.571, "median_bond_angstrom": 2.745}, "Hf": {"anions_around": 6.25, "median_bond_angstrom": 2.105}}, "largest_force_left_ev_angstrom": 0.044, "structure_from_learned_potential": {"lattice_angstrom": [[11.311, 0.0, 0.0], [0.0, 11.311, 0.0], [0.0, 0.0, 11.311]], "sites_fractional": [["Ba", 0.8087, 0.8604, 0.4348], ["O", 0.7376, 0.1287, 0.7676], ["O", 0.7535, 0.7895, 0.7074], ["O", 0.2412, 0.0345, 0.3349], ["Hf", 0.8879, 0.1092, 0.8642], ["Hf", 0.6007, 0.3926, 0.021], ["Hf", 0.331, 0.0487, 0.4964], ["Hf", 0.1304, 0.5209, 0.9294], ["O", 0.627, 0.9569, 0.602], ["O", 0.3949, 0.9903, 0.6631], ["O", 0.56, 0.393, 0.1892], ["Hf", 0.2653, 0.4638, 0.2496], ["O", 0.5687, 0.8452, 0.8754], ["O", 0.165, 0.3333, 0.9448], ["O", 0.9236, 0.112, 0.0386], ["Hf", 0.3061, 0.2885, 0.0463], ["Hf", 0.8476, 0.4355, 0.8624], ["O", 0.0909, 0.62, 0.5941], ["Ba", 0.1437, 0.2681, 0.7295], ["Hf", 0.5502, 0.0708, 0.0367], ["O", 0.4179, 0.1913, 0.4407], ["O", 0.4085, 0.8924, 0.4378], ["O", 0.2027, 0.887, 0.1386], ["O", 0.6965, 0.9804, 0.0838], ["Hf", 0.6936, 0.629, 0.6349], ["Ba", 0.0718, 0.1901, 0.3693], ["O", 0.6643, 0.2099, 0.0594], ["O", 0.973, 0.4612, 0.0155], ["Hf", 0.2057, 0.4937, 0.5154], ["Ba", 0.213, 0.7807, 0.3426], ["Ba", 0.5535, 0.5778, 0.3372], ["O", 0.1789, 0.1591, 0.0952], ["O", 0.9907, 0.8514, 0.9978], ["O", 0.3092, 0.5985, 0.6174], ["Hf", 0.4897, 0.8466, 0.5808], ["Hf", 0.2854, 0.0365, 0.1626], ["O", 0.3564, 0.4553, 0.4046], ["Hf", 0.9493, 0.5072, 0.6223], ["O", 0.1935, 0.8579, 0.5657], ["O", 0.731, 0.5141, 0.9975], ["Hf", 0.0628, 0.9779, 0.6224], ["O", 0.8728, 0.9931, 0.2427], ["O", 0.0469, 0.3931, 0.5265], ["O", 0.1795, 0.106, 0.5632], ["O", 0.0326, 0.4675, 0.7855], ["Hf", 0.4341, 0.5492, 0.7521], ["Hf", 0.5652, 0.2339, 0.793], ["O", 0.8562, 0.7496, 0.2293], ["O", 0.3515, 0.6229, 0.2266], ["O", 0.3445, 0.2932, 0.2199], ["O", 0.8251, 0.5882, 0.5204], ["O", 0.5423, 0.6895, 0.0991], ["Hf", 0.4586, 0.3533, 0.5512], ["O", 0.6098, 0.7299, 0.5145], ["Hf", 0.5194, 0.2487, 0.2961], ["Hf", 0.9048, 0.7688, 0.8274], ["O", 0.4618, 0.0924, 0.1899], ["O", 0.0011, 0.8255, 0.6897], ["O", 0.1472, 0.5526, 0.3525], ["O", 0.5384, 0.061, 0.8489], ["O", 0.931, 0.2799, 0.8952], ["O", 0.4448, 0.3704, 0.7498], ["O", 0.3736, 0.0144, 0.9971], ["O", 0.9447, 0.0277, 0.5087], ["O", 0.0779, 0.6885, 0.8521], ["Hf", 0.8508, 0.8695, 0.1079], ["O", 0.397, 0.7667, 0.718], ["Hf", 0.6343, 0.6756, 0.9539], ["Ba", 0.9409, 0.5358, 0.2311], ["O", 0.4942, 0.524, 0.9504], ["Hf", 0.3772, 0.6297, 0.05], ["O", 0.834, 0.3853, 0.6843], ["Hf", 0.0196, 0.2806, 0.0628], ["O", 0.5629, 0.2254, 0.6231], ["O", 0.2814, 0.3503, 0.5839], ["O", 0.349, 0.7811, 0.9664], ["Hf", 0.3938, 0.912, 0.8406], ["O", 0.2121, 0.8816, 0.8198], ["O", 0.4638, 0.2578, 0.9662], ["Hf", 0.6778, 0.9475, 0.7701], ["O", 0.8352, 0.9388, 0.8542], ["O", 0.8448, 0.5997, 0.7722], ["O", 0.7893, 0.749, 0.9785], ["O", 0.0236, 0.0803, 0.7625], ["O", 0.6815, 0.3451, 0.8611], ["O", 0.2833, 0.5727, 0.85], ["O", 0.5937, 0.6248, 0.7852], ["Ba", 0.7604, 0.2166, 0.5324], ["O", 0.9007, 0.2746, 0.2028], ["O", 0.5845, 0.3559, 0.4208], ["Hf", 0.7907, 0.1348, 0.1765], ["O", 0.543, 0.5141, 0.5961], ["O", 0.6754, 0.1596, 0.3086], ["Hf", 0.1953, 0.7333, 0.6945], ["O", 0.3014, 0.4622, 0.0662], ["O", 0.1177, 0.3701, 0.1921], ["Hf", 0.1615, 0.8064, 0.9822], ["O", 0.1691, 0.6463, 0.0614]]}, "structure_after_r2scan": {"lattice_angstrom": [[11.219, 0.146, -0.322], [0.146, 11.427, 0.076], [-0.322, 0.076, 11.272]], "sites_fractional": [["Ba", 0.8158, 0.8471, 0.4743], ["O", 0.7356, 0.1319, 0.7647], ["O", 0.7375, 0.7876, 0.7202], ["O", 0.2451, 0.0384, 0.3299], ["Hf", 0.8928, 0.1078, 0.8634], ["Hf", 0.6064, 0.3933, 0.0222], ["Hf", 0.3395, 0.0509, 0.4927], ["Hf", 0.1318, 0.5212, 0.926], ["O", 0.6228, 0.9529, 0.5957], ["O", 0.3996, 0.9801, 0.668], ["O", 0.5818, 0.3915, 0.1918], ["Hf", 0.2625, 0.4703, 0.245], ["O", 0.5674, 0.8458, 0.8774], ["O", 0.1649, 0.3343, 0.9405], ["O", 0.9322, 0.117, 0.0372], ["Hf", 0.3109, 0.2924, 0.0481], ["Hf", 0.8422, 0.4413, 0.862], ["O", 0.0874, 0.6156, 0.5929], ["Ba", 0.1502, 0.2651, 0.7269], ["Hf", 0.5527, 0.0707, 0.0379], ["O", 0.4236, 0.1892, 0.4338], ["O", 0.4007, 0.8872, 0.442], ["O", 0.2113, 0.8864, 0.1325], ["O", 0.7024, 0.9814, 0.0962], ["Hf", 0.6936, 0.6091, 0.6468], ["Ba", 0.0633, 0.1777, 0.3729], ["O", 0.6676, 0.2071, 0.0528], ["O", 0.9758, 0.463, 0.0071], ["Hf", 0.1961, 0.4906, 0.5068], ["Ba", 0.1967, 0.7849, 0.3395], ["Ba", 0.5571, 0.5742, 0.3454], ["O", 0.1884, 0.1624, 0.0908], ["O", 0.993, 0.8537, 0.9984], ["O", 0.3085, 0.588, 0.6088], ["Hf", 0.4894, 0.8355, 0.5848], ["Hf", 0.2912, 0.0339, 0.1592], ["O", 0.3525, 0.4588, 0.4061], ["Hf", 0.9473, 0.5119, 0.6187], ["O", 0.178, 0.8407, 0.5659], ["O", 0.7353, 0.5131, 0.0033], ["Hf", 0.0707, 0.9726, 0.6342], ["O", 0.9, 0.0031, 0.2412], ["O", 0.0296, 0.3955, 0.5214], ["O", 0.1897, 0.0942, 0.566], ["O", 0.0264, 0.4622, 0.7799], ["Hf", 0.4348, 0.5442, 0.7524], ["Hf", 0.565, 0.2348, 0.7958], ["O", 0.8842, 0.7571, 0.2416], ["O", 0.3546, 0.6223, 0.2268], ["O", 0.3606, 0.3123, 0.2185], ["O", 0.8245, 0.6138, 0.5248], ["O", 0.55, 0.6822, 0.1027], ["Hf", 0.4506, 0.3519, 0.5481], ["O", 0.6009, 0.7162, 0.523], ["Hf", 0.5294, 0.2504, 0.2962], ["Hf", 0.8986, 0.7747, 0.8298], ["O", 0.4634, 0.1007, 0.187], ["O", 0.9703, 0.8388, 0.6843], ["O", 0.1395, 0.5553, 0.343], ["O", 0.5414, 0.0645, 0.8528], ["O", 0.9242, 0.281, 0.8847], ["O", 0.4334, 0.3668, 0.745], ["O", 0.3778, 0.0076, 0.9945], ["O", 0.9493, 0.0359, 0.5183], ["O", 0.0755, 0.6915, 0.8449], ["Hf", 0.8631, 0.8733, 0.1178], ["O", 0.3929, 0.7558, 0.7186], ["Hf", 0.639, 0.6799, 0.958], ["Ba", 0.9273, 0.5341, 0.2171], ["O", 0.49, 0.5208, 0.951], ["Hf", 0.3814, 0.6281, 0.0527], ["O", 0.7964, 0.429, 0.6741], ["Hf", 0.0234, 0.2815, 0.0569], ["O", 0.5554, 0.2222, 0.6261], ["O", 0.269, 0.3383, 0.5646], ["O", 0.3489, 0.7748, 0.9615], ["Hf", 0.3912, 0.9065, 0.8394], ["O", 0.2055, 0.8805, 0.8093], ["O", 0.4621, 0.2605, 0.9656], ["Hf", 0.67, 0.9524, 0.7697], ["O", 0.8269, 0.9437, 0.8623], ["O", 0.8456, 0.6076, 0.7872], ["O", 0.7927, 0.7513, 0.9917], ["O", 0.0313, 0.0808, 0.7706], ["O", 0.6791, 0.3502, 0.8607], ["O", 0.2737, 0.5718, 0.8331], ["O", 0.5945, 0.6192, 0.7924], ["Ba", 0.7578, 0.2175, 0.5402], ["O", 0.9035, 0.2807, 0.1918], ["O", 0.5835, 0.354, 0.4273], ["Hf", 0.8003, 0.1379, 0.1755], ["O", 0.5414, 0.5053, 0.6032], ["O", 0.6918, 0.1654, 0.3095], ["Hf", 0.1998, 0.7175, 0.6961], ["O", 0.2952, 0.4674, 0.058], ["O", 0.1231, 0.3685, 0.1867], ["Hf", 0.1619, 0.807, 0.9764], ["O", 0.1716, 0.6487, 0.0557]]}, "run_times": ["r²SCAN and HSE06 on the channel's crystal in our DFT code (4 atoms): 11 s on 16 vCPUs (Intel Xeon).", "melt, quench and vibrations of the glass with PET-MAD, 6 runs (98 atoms): 853 to 956 s each on 4 vCPUs (Intel Xeon).", "r²SCAN relaxation of the glass in our DFT code, 6 runs (98 atoms): 169 to 1,075 s each on 16 vCPUs (AMD EPYC, Intel Xeon).", "levels of the glass in our DFT code, once with HSE06 and twice with dielectric-dependent PBE0, 6 runs (98 atoms): 490 to 875 s each on 16 vCPUs (AMD EPYC, Intel Xeon).", "melt and quench of the insulator on the channel with PET-MAD, 10 runs (275 atoms): 776 to 3,564 s each on 16 vCPUs (AMD EPYC, Intel Xeon).", "r²SCAN relaxation of the stack in our DFT code, 10 runs (365 atoms): 426 to 1,045 s each on 16 vCPUs (AMD EPYC, Intel Xeon)."]}